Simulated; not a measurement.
{"subject": "AlAs with Mg on 1.56% of the Al sites (3.4×10²⁰ cm⁻³)", "series": ["Dopants on 1.56% of the Al sites of AlAs (3.4×10²⁰ cm⁻³)", "Mg on Al in AlAs"], "host": {"name": "AlAs", "space_group": "F-43m", "conventional_vectors_ang": {"a": [5.679, 0.0, 0.0], "b": [0.0, 0.0, 5.679], "c": [0.0, -5.679, 0.0]}, "about": "Its lattice was relaxed beforehand in our DFT code, with r²SCAN.", "conduction_edge_at": "X", "valence_edge_at": "Γ"}, "cell": {"about": "One neutral dopant in a periodic cell with the undoped lattice, so the dopants form an ordered array, all of them substitutional, with no pairs, clusters or compensating defects. It doesn't show whether so much can be dissolved, or how much of it would be active in a real sample. In particular, one neutral dopant can't form a negative DX centre by taking another's electron.", "formula": "Al63As64Mg", "nearest_dopants_apart_ang": 16.1, "vectors_ang": [[0.0, 11.357, 11.357], [11.357, 0.0, 11.357], [11.357, 11.357, 0.0]]}, "structure": {"method": "r²SCAN in VASP 6.6.1 (our patched build), on a k-mesh of 3×3×3, through Γ, with our own optimiser. PBEsol first relaxed 6 starts with no symmetry in a cell of 64 atoms: the dopant on its site, with its neighbours moved out or in, with a bond broken in either of two ways, and shaken. r²SCAN then relaxed the lowest few there, each with the symmetry that it nearly had, and the best once more with no symmetry and a bond stretched. The lowest, and up to three others that might be lower at this concentration, were then relaxed in this cell. A form with less symmetry is taken only if it's lower by about 0.03 eV. In r²SCAN, a dopant whose valence differs from the replaced atom's began with a moment, and unless one is given lost it, or was lower without it. A hybrid's own relaxation, which wasn't run, might trap a carrier that this leaves free.", "site": "Al site, beside 4 As", "point_group": "-43m", "keeps_the_site's_symmetry": true, "dopant's_move_ang": 0.0, "bonds_ang": ["As 2.555", "As 2.555", "As 2.555", "As 2.555"], "the_replaced_atom's_bonds_ang": ["As 2.459", "As 2.459", "As 2.459", "As 2.459"], "atoms_near_the_dopant_ang": ["Mg 0.000 0.000 0.000", "As 1.475 -1.475 -1.475", "As 1.475 1.475 1.475", "As -1.475 -1.475 1.475", "As -1.475 1.475 -1.475", "Al 2.844 2.844 0.019", "Al -2.844 -2.844 0.019", "Al 2.844 0.019 2.844", "Al -0.019 -2.844 2.844", "Al -2.844 0.019 -2.844", "Al -0.019 2.844 -2.844", "Al 0.019 2.844 2.844", "Al -2.844 -0.019 2.844", "Al -2.844 2.844 -0.019", "Al 0.019 -2.844 -2.844", "Al 2.844 -0.019 -2.844", "Al 2.844 -2.844 -0.019"]}, "lattice_strain": {"method": "r²SCAN in VASP 6.6.1 (our patched build): the doped cell's stress, less the undoped cell's and corrected for the plane waves' cutoff and the forces left on its atoms, over the host's stiffness. This is the strain that would free the cell, to first order, averaged over the dopant's orientations. It includes the free carriers' own effect. The bands below are at the undoped lattice, and the gap's further change is the undoped host's under this strain, in r²SCAN.", "known_error": "Against measured lattices, for 17 dopants in Si, Ge, diamond, GaAs, GaSb and two oxides, the median error in the strain over the dopants' density was 0.25 Å³, or 9%, with every sign right, which passed our check. In those oxides, Nb's in SrTiO₃ was 1% too large, and Sn's in In₂O₃ 37% too small. It has no layered host.", "mean_linear_strain_percent": 0.082, "linear_strain_over_the_dopants'_density_ang3": 2.39, "gap's_further_change_eV": 0.004}, "bands": {"method": "Each method is a self-consistent run in VASP 6.6.1 (our patched build) on the structure above, with a Gaussian smearing of 0.08 eV and no spin–orbit coupling. Our own script unfolds its orbitals by projecting them on the host's Bloch states. A doped cell's band edge is where most of the weight of the host's edge state has gone, so the dopant's own states may lie in the gap beyond it. Where the dopant splits degenerate states, an edge or valley is the mean of those that fold onto one k-point of the cell. Changes are from the same cell with no dopant, and an edge's own shift is against the mean potential at the cores of the host's atoms beyond the dopant's neighbours. A share on an atom is that of the weight within all the atoms' spheres. Carriers count as free where over half of their orbital (or 35%, if that gives a whole number of them) lies on the host's few states nearest the edge, or nearly all on its nearest dozen, and the edge itself holds some. Two filled orbitals that share one such state evenly count as one. The plane waves reach 330 eV, with the PAW files Al_GW, As_GW and Mg_GW. The undoped host's Fermi surface for that many carriers comes from fine k-meshes of its primitive cell, in the same method, at 0 K, and gives the rigid bands' values. The unfolded band's shift and slope at 4 pairs of k-points then give the values with the dopant, and those with the same carriers in a uniform background in its place. Those points lie away from the array's Bragg planes, on HSE06's surface for the nearest of 0.5, 1, 2 or 3 carriers in the cell. An ordered array also slows an orbital just by mixing in the host's states that it folds nearby, as a random alloy wouldn't. So the slope is divided by that which the same mixture of up to 14 of the nearest would have in the rigid bands. The Fermi level and the edges keep the array's repulsion between those states, except among nearly level ones, whose mean is taken. The optical mass is ne²/ε₀ωp², with ωp unscreened, so a measured plasma edge lies lower by about √ε∞. It has no enhancement by phonons. None of these functionals has the carriers' dynamical screening, which narrows a real doped crystal's gap, and only the hybrid has part of their exchange. The array folds host states near the valence edge onto each other, and the dopant's self-consistent potential mixes them. The scattering potential is the root-mean-square matrix element between those that first become nearly level, about 0.13 eV from the edge and 0.48 Å⁻¹ apart, times the cell's volume. Where a second band is nearly level at the same wavevector, the mean includes the element with it too, which may be zero by symmetry. In the Born approximation the rate of scattering between them goes as its square. It isn't a mobility, and says nothing of scattering between other states. It's left out where the dopant mixes them strongly with further levels.", "known_error": "The masses missed our check against measured plasma energies: for 10 pairs of host and dopant, HSE06's median error was 32%, and the meta-GGAs' 19 to 34%. In HSE06, Mo in In₂O₃ got no mass, and counts as a miss. P in Ge was within 1%, Sn in In₂O₃ about 10% too light, C in GaAs 45% too heavy, and Nb in SrTiO₃ 65% too light. Two labs' masses for Al in ZnO themselves differ by a factor of 1.8. The rise of the absorption edge, or of the Fermi level over the valence edge, missed our check: for 10 donors in oxides and GaN, HSE06's was always above the measured one, by a median of 0.24 eV, or 82%, and the meta-GGAs' by 0.23 to 0.29 eV. It had the right order in 39 of the 41 pairs of one lab's samples that differ by over 0.05 eV. The gap's narrowing by carriers missed our check: for Si in β-Ga₂O₃ and Zn in GaAs, HSE06 gave only about 12% of that inferred from measurements, and the meta-GGAs about 5%. In our tests on F in ZnO and Al in Si, a cutoff of 620 eV with finer grids moved the meta-GGAs' change of gap, Fermi level and mass by at most 1%. For Al in 54 atoms of Si, a finer k-mesh moved HSE06's by 3%, 1% and under 1%. The array's shape matters. For 147 dopants in two shapes of cell, scaled to one concentration, r²SCAN's change of gap differed by a median of 0.012 eV (28% of it), and for one in ten by over 0.04 eV, or more than its own size. Between two shapes of cell, for 120 donors and acceptors in r²SCAN, the dopant's effect on the Fermi level differed by a median of 0.006 eV (2% of its depth), and for one in ten by over 0.04 eV (9%). Its effect on the mass differed by under 4% of the mass for nine in ten.", "r²SCAN, a meta-GGA": {"k_mesh": "5×5×5, through Γ", "spin": "It was started with a moment, and lost it.", "outcome": "Each dopant gives 1 free hole to the host's valence band, or 3.4×10²⁰ cm⁻³.", "undoped_gap_eV": 1.808, "gap_change_eV": -0.031, "conduction_edge": {"shift_eV": 0.025, "weight_kept_percent": 99, "on_the_dopant_percent": 0.2}, "valence_edge": {"shift_eV": 0.056, "weight_kept_percent": 90, "on_the_dopant_percent": 0.7, "split_between": [{"shift_eV": -0.267, "weight_percent": 10}, {"shift_eV": 0.056, "weight_percent": 90}]}, "free_holes": {"with_the_dopant": {"fermi_level_below_the_valence_edge_eV": 0.082, "fermi_level_below_the_conduction_edge_eV": 1.859, "optical_mass_in_electron_masses": 0.582, "unscreened_plasma_energy_eV": 0.899}, "undoped_in_a_uniform_background": {"gap_change_eV": 0.012, "fermi_level_below_the_valence_edge_eV": 0.09, "optical_mass_in_electron_masses": 0.528, "unscreened_plasma_energy_eV": 0.944}, "undoped_with_rigid_bands": {"fermi_level_below_the_valence_edge_eV": 0.09, "optical_mass_in_electron_masses": 0.527, "unscreened_plasma_energy_eV": 0.945, "states_at_the_fermi_level_per_eV_cm3": 5.6e+21}, "rigid_bands'_change_with_spin_orbit_coupling": {"fermi_level's_depth_eV": 0.065, "optical_mass_percent": 25}}, "band_at_the_fermi_surface": {"slope_over_the_undoped_band's": 0.91, "at_each_pair_of_k_points": [0.91, 0.91, 0.9, 0.9], "with_only_the_seven_nearest_put_down_to_the_array": 0.91, "with_the_array's_own_slowing": 0.84, "weight_kept_percent": 84, "on_the_dopant_percent": 0.8, "mostly_in_its_shell": "p", "on_the_replaced_atom_when_undoped_percent": 0.3}, "scattering_potential_for_holes_eV_ang3": 41.0}, "TASK, a meta-GGA made for band gaps": {"k_mesh": "5×5×5, through Γ", "spin": "It was started with a moment, and lost it.", "outcome": "Each dopant gives 1 free hole to the host's valence band, or 3.4×10²⁰ cm⁻³.", "undoped_gap_eV": 2.451, "gap_change_eV": -0.032, "conduction_edge": {"shift_eV": 0.026, "weight_kept_percent": 99, "on_the_dopant_percent": 0.2}, "valence_edge": {"shift_eV": 0.058, "weight_kept_percent": 90, "on_the_dopant_percent": 0.6, "split_between": [{"shift_eV": -0.273, "weight_percent": 10}, {"shift_eV": 0.058, "weight_percent": 90}]}, "free_holes": {"with_the_dopant": {"fermi_level_below_the_valence_edge_eV": 0.082, "fermi_level_below_the_conduction_edge_eV": 2.501, "optical_mass_in_electron_masses": 0.589, "unscreened_plasma_energy_eV": 0.894}, "undoped_in_a_uniform_background": {"gap_change_eV": 0.014, "fermi_level_below_the_valence_edge_eV": 0.091, "optical_mass_in_electron_masses": 0.529, "unscreened_plasma_energy_eV": 0.943}, "undoped_with_rigid_bands": {"fermi_level_below_the_valence_edge_eV": 0.091, "optical_mass_in_electron_masses": 0.528, "unscreened_plasma_energy_eV": 0.944, "states_at_the_fermi_level_per_eV_cm3": 5.6e+21}}, "band_at_the_fermi_surface": {"slope_over_the_undoped_band's": 0.9, "at_each_pair_of_k_points": [0.9, 0.9, 0.9, 0.89], "with_only_the_seven_nearest_put_down_to_the_array": 0.9, "with_the_array's_own_slowing": 0.82, "weight_kept_percent": 83, "on_the_dopant_percent": 0.8, "mostly_in_its_shell": "p", "on_the_replaced_atom_when_undoped_percent": 0.2}, "scattering_potential_for_holes_eV_ang3": 39.0}, "LAK, a meta-GGA made for gaps and bonding": {"k_mesh": "5×5×5, through Γ", "spin": "It was started with a moment, and lost it.", "outcome": "Each dopant gives 1 free hole to the host's valence band, or 3.4×10²⁰ cm⁻³.", "undoped_gap_eV": 2.168, "gap_change_eV": -0.036, "conduction_edge": {"shift_eV": 0.025, "weight_kept_percent": 99, "on_the_dopant_percent": 0.2}, "valence_edge": {"shift_eV": 0.06, "weight_kept_percent": 89, "on_the_dopant_percent": 0.8, "split_between": [{"shift_eV": -0.263, "weight_percent": 10}, {"shift_eV": 0.06, "weight_percent": 89}]}, "free_holes": {"with_the_dopant": {"fermi_level_below_the_valence_edge_eV": 0.083, "fermi_level_below_the_conduction_edge_eV": 2.215, "optical_mass_in_electron_masses": 0.608, "unscreened_plasma_energy_eV": 0.879}, "undoped_in_a_uniform_background": {"gap_change_eV": 0.011, "fermi_level_below_the_valence_edge_eV": 0.092, "optical_mass_in_electron_masses": 0.542, "unscreened_plasma_energy_eV": 0.931}, "undoped_with_rigid_bands": {"fermi_level_below_the_valence_edge_eV": 0.092, "optical_mass_in_electron_masses": 0.541, "unscreened_plasma_energy_eV": 0.932, "states_at_the_fermi_level_per_eV_cm3": 5.5e+21}}, "band_at_the_fermi_surface": {"slope_over_the_undoped_band's": 0.89, "at_each_pair_of_k_points": [0.89, 0.89, 0.89, 0.89], "with_only_the_seven_nearest_put_down_to_the_array": 0.89, "with_the_array's_own_slowing": 0.81, "weight_kept_percent": 82, "on_the_dopant_percent": 1.0, "mostly_in_its_shell": "p", "on_the_replaced_atom_when_undoped_percent": 0.3}}, "no_result": {"HSE06": "It wasn't run in this cell."}, "agreement": "The methods agree on the number of free carriers. At the undoped lattice the gap narrows in r²SCAN, TASK and LAK. Against the rigid bands', the optical mass rises in r²SCAN, TASK and LAK."}, "run_times": ["PBEsol relaxation of a doped cell in VASP, 6 runs (64 atoms): 185 to 397 s each on 8 vCPUs (AMD EPYC, Intel Xeon).", "r²SCAN relaxation of a doped cell in VASP (64 atoms): 348 s on 16 vCPUs (AMD EPYC).", "r²SCAN relaxation of a doped cell in VASP, 3 runs (64 to 128 atoms): 576 to 768 s each on 32 vCPUs (AMD EPYC, Intel Xeon).", "r²SCAN bands of the doped cell in VASP, 2 runs (128 atoms): 1,675 to 4,482 s each on 32 vCPUs (AMD EPYC, Intel Xeon).", "r²SCAN stress of the doped cell in VASP (128 atoms): 6,548 s on 32 vCPUs (Intel Xeon).", "r²SCAN stress of the undoped cell in VASP (128 atoms): 2,025 s on 32 vCPUs (Intel Xeon).", "r²SCAN bands of the undoped cell in VASP (128 atoms): 1,588 s on 32 vCPUs (AMD EPYC).", "r²SCAN bands of the undoped cell with carriers in a uniform background in VASP (128 atoms): 1,582 s on 32 vCPUs (AMD EPYC).", "TASK bands of the doped cell in VASP (128 atoms): 4,355 s on 32 vCPUs (AMD EPYC).", "TASK bands of the undoped cell in VASP (128 atoms): 1,574 s on 32 vCPUs (AMD EPYC).", "TASK bands of the undoped cell with carriers in a uniform background in VASP (128 atoms): 1,496 s on 32 vCPUs (Intel Xeon).", "LAK bands of the doped cell in VASP (128 atoms): 2,530 s on 32 vCPUs (Intel Xeon).", "LAK bands of the undoped cell in VASP (128 atoms): 1,890 s on 32 vCPUs (AMD EPYC).", "LAK bands of the undoped cell with carriers in a uniform background in VASP (128 atoms): 1,885 s on 32 vCPUs (AMD EPYC)."]}